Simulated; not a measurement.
{"formula": "LaPd5In2", "space_group": "Immm", "property": "plasma frequency and Fermi velocity", "method": {"name": "r²SCAN", "program": "The DFT code and BoltzTraP2 26.3.1", "known_error": "In our tests on 28 metals, its plasma frequencies missed the measured ones by 13% in the median and were mostly too high, most of all in the magnets Fe and FeSn, at 1.7 and 2.6 times the measured."}, "notes": ["BoltzTraP2 interpolated the bands from 221 irreducible k-points. The sums over the Fermi surface are at 300 K, without spin–orbit coupling. The plasma frequency is Drude's, unscreened. All electrons are taken to have one mean free path λ, which isn't calculated. Correlations that make electrons heavier are left out."], "values": {"plasma_frequency_eV": 4.14, "rms_fermi_velocity_1e5_m_per_s": 5.75, "resistivity_times_mean_free_path_1e-16_ohm_m2": 18.3, "lowest_plasma_frequency_eV": 2.99, "highest_plasma_frequency_eV": 4.87, "resistivity_times_mean_free_path_along_best_axis_1e-16_ohm_m2": 14.2, "resistivity_times_mean_free_path_along_worst_axis_1e-16_ohm_m2": 30.4}, "structure": {"cell": {"a": 4.263, "b": 5.771, "c": 12.786}, "sites": [["La", "2a", 0, 0, 0], ["Pd", "2d", 0.5, 0, 0.5], ["Pd", "8l", 0, 0.2371, 0.3864], ["In", "4j", 0.5, 0, 0.2856]], "relaxed_in": "r²SCAN", "starting_structure": "a calculated one from the Alexandria database"}, "ground_state": {"method": "r²SCAN", "program": "dft", "energy_above_hull_meV_per_atom": 62, "magnetic_order": "none"}, "notes_on_the_results": {"notes": ["The plasma frequency is 4.87 eV along c, 4.33 along a and 2.99 along b, with a root mean square of 4.14. On their own k-mesh, these sums have 0.39 states per eV and atom at the Fermi level.", "The resistivity times λ is 14.2 × 10⁻¹⁶ Ω m² along a, 16.5 along c and 30.4 along b, with a harmonic mean of 18.3."]}, "run_times": {"this_property": ["r²SCAN single point with band energies (8 atoms, 320 k-points, bands at 93 k-points): 16 s on 4 vCPUs (AMD EPYC).", "r²SCAN single point with band energies, 2 runs (8 atoms, 320 k-points): 8 s (bands at 221 k-points) and 12 s (bands at 320 k-points) on 16 vCPUs (AMD EPYC).", "BoltzTraP2, band interpolation and Boltzmann transport, 2 runs (8 atoms, 4 bands): 6 s (93 irreducible k-points) and 7 s (221 irreducible k-points) on 4 vCPUs (AMD EPYC).", "Together these used 7.3 vCPU-minutes."]}}